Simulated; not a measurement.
{"formula": "Ca3WO6", "space_group": "C2/m", "property": "band gap", "method": {"name": "HSE06, without phonons or spin–orbit coupling, but for the values that name the coupling", "program": "dft"}, "notes": ["HSE06's band edges were sought on its k-mesh, at points where the ground state's bands lie at or near their edges, and where its own levels pointed to a narrower gap. So a place that symmetry doesn't fix is usually taken from those bands, and is only rough.", "The change that spin–orbit coupling makes to the gap is from HSE06 made self-consistent with it.", "Coordinates of k are in the reciprocal axes of the conventional cell."], "caution": "The crystal's structure or ground state is in some doubt; see the notes after the results.", "values": {"band_gap_eV": 4.61, "gap_type": "indirect, but nearly direct", "valence_top_at": "near k = (0.67, 0.25, 0)", "conduction_bottom_at": "zone-boundary point k = (1, 0, 0)", "least_direct_gap_eV": 4.62, "least_direct_gap_at": "zone-boundary point k = (1, 0, 0)", "band_gap_with_spin_orbit_eV": 4.59, "least_direct_gap_with_spin_orbit_eV": 4.6}, "measured": ["Measured on Ca3WO6 (P21/c): band gap 3.6 eV (powder, diffuse reflectance)."], "structure": {"cell": {"a": 9.716, "b": 5.713, "c": 5.663, "beta": 123.69}, "sites": [["Ca", "2a", 0, 0, 0], ["Ca", "4i", 0.2467, 0, 0.7169], ["W", "2d", 0, 0.5, 0.5], ["O", "4i", 0.2813, 0, 0.1568], ["O", "8j", 0.0703, 0.2652, 0.3455]], "relaxed_in": "r²SCAN", "starting_structure": "a calculated one from the Alexandria database"}, "ground_state": {"method": "r²SCAN", "program": "dft", "energy_above_hull_meV_per_atom": 44, "band_gap_eV": 3.55, "band_gap_with_spin_orbit_eV": 3.52, "magnetic_order": "none"}, "notes_on_the_results": {"notes": ["The remaining notes are on the crystal's structure and ground state.", "The crystal lies 44 meV per atom above another structure of this formula, one from the Materials Project in space group R-3.", "Another structure of this formula, a measured one (COD 1563081) in space group P2_1/c, lies 35 meV per atom below the crystal."], "on_the_method": {"known_error": "In our tests on 35 oxides of early transition metals to which it gave over 4 eV, HSE06's gap was always wider than the measured one, mostly an edge of absorption, by 1.0 eV on average."}}, "run_times": {"this_property": ["HSE06 single point with band energies, 2 runs (10 atoms): 14 s (3×3×3 k-mesh, bands at 2 k-points) and 16 s (48 k-points, bands at 5 k-points) on 16 vCPUs (AMD EPYC).", "HSE06+SOC single point with band energies (10 atoms, 3×3×3 k-mesh, bands at 2 k-points): 48 s on 16 vCPUs (AMD EPYC).", "Together these used 21 vCPU-minutes."]}}